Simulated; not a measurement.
{"formula": "Ba2SrTi3O9", "space_group": "Cmm2", "property": "Seebeck coefficient against doping and temperature", "of": {"carriers": "electrons"}, "method": {"name": "Boltzmann equation at a constant relaxation time, on r²SCAN's bands with spin–orbit coupling", "program": "The DFT code and BoltzTraP2 26.3.1", "known_error": "In our only tests with gaps over 1 eV in r²SCAN, on three oxides and TiCoSb, whose gaps reach 2.2 eV, it fell short of all 14 measured coefficients, typically by a third. Our checks add no k-points between the lines that a note describes, so a value can occasionally be off by several times what they show, above all where many bands cross near an edge, as in a supercell."}, "notes": ["Each mass is that of one parabolic band with as many electrons and the same conductivity or Seebeck coefficient.", "While one sign of carrier conducts, the coefficient depends on how the relaxation time changes with energy, and not on its length. The second set of values has scattering in proportion to the density of states, which in doped crystals missed measurements by more, nearly always falling short, and sometimes had the wrong sign.", "The highest power factor is sought among the dopings of 10¹⁷ to 10²¹ per cm³ that give the coefficient the carriers' own sign, and leave the Fermi level within 0.5 eV of the gap.", "Doping only moves the Fermi level in the static crystal's bands, which is crude at 10²¹ per cm³. Phonon drag and polarons are left out, and whether the crystal can be so doped or so heated isn't calculated.", "The remaining notes are on the crystal's structure and ground state.", "The gap in r²SCAN is typically 20 to 30% too narrow, by our tests."], "caution": "Some of these results are doubtful; see the notes after them.", "values": {"net_doping_per_cm3": [1e+18, 1e+19, 1e+20, 1e+21], "seebeck_coefficient_microvolt_per_K": {"300 K": [-528, -332, -155, -35], "600 K": [-623, -426, -234, -77], "900 K": [-679, -481, -286, -120]}, "seebeck_coefficient_with_scattering_by_density_of_states_microvolt_per_K": {"300 K": [-470, -275, -105, -22], "600 K": [-568, -371, -184, -35], "900 K": [-621, -423, -230, -57]}, "seebeck_coefficient_by_axis_microvolt_per_K": {"a": {"300 K": [-528, -332, -155, -34], "600 K": [-623, -425, -233, -70], "900 K": [-674, -476, -280, -107]}, "b": {"300 K": [-528, -332, -155, -34], "600 K": [-623, -425, -233, -70], "900 K": [-674, -476, -280, -107]}, "c": {"300 K": [-499, -302, -116, -94], "600 K": [-626, -430, -256, -320], "900 K": [-862, -666, -485, -337]}}, "conductivity_over_relaxation_time_1e18_per_ohm_m_s": {"300 K": [0.04, 0.4, 3.9, 33], "600 K": [0.038, 0.38, 3.7, 31], "900 K": [0.035, 0.34, 3.4, 29]}, "conductivity_over_relaxation_time_by_axis_1e18_per_ohm_m_s": {"a": {"300 K": [0.059, 0.59, 5.8, 49], "600 K": [0.056, 0.56, 5.5, 46], "900 K": [0.051, 0.51, 5.0, 41]}, "b": {"300 K": [0.059, 0.59, 5.7, 49], "600 K": [0.055, 0.55, 5.4, 46], "900 K": [0.05, 0.5, 4.9, 41]}, "c": {"300 K": [0.0026, 0.026, 0.22, 0.69], "600 K": [0.0019, 0.019, 0.17, 2.3], "900 K": [0.0027, 0.027, 0.28, 5.2]}}, "fermi_level_above_the_conduction_band_bottom_eV": {"300 K": [-0.09, -0.03, 0.05, 0.25], "600 K": [-0.24, -0.12, 0.01, 0.24], "900 K": [-0.42, -0.24, -0.05, 0.21]}, "conductivity_mass_in_electron_masses": {"300 K": [0.7, 0.7, 0.72, 0.85], "600 K": [0.75, 0.75, 0.76, 0.9], "900 K": [0.82, 0.82, 0.83, 0.97]}, "seebeck_mass_in_electron_masses": {"300 K": [1.3, 1.3, 1.4, 1.2], "600 K": [1.4, 1.4, 1.4, 1.3], "900 K": [1.4, 1.4, 1.4, 1.5]}, "highest_power_factor_over_relaxation_time_1e10_W_per_m_K2_s": {"300 K": 9.8, "600 K": 24, "900 K": null}, "doping_at_that_power_factor_per_cm3": {"300 K": 2e+20, "600 K": 3e+20, "900 K": null}, "seebeck_coefficient_at_that_power_factor_microvolt_per_K": {"300 K": -117, "600 K": -150, "900 K": null}, "gap_of_these_bands_eV": 2.24}, "structure": {"cell": {"a": 5.593, "b": 16.755, "c": 4.038}, "sites": [["Ba", "4e", 0, 0.333, 0], ["Sr", "2a", 0, 0, 0.0118], ["Ti", "2b", 0, 0.5, 0.5161], ["Ti", "4e", 0, 0.1647, 0.5159], ["O", "2b", 0, 0.5, 0.971], ["O", "4c", 0.25, 0.25, 0.4844], ["O", "4e", 0, 0.1629, 0.9717], ["O", "8f", 0.2469, 0.0817, 0.4788]], "relaxed_in": "r²SCAN", "starting_structure": "a calculated one from the Materials Project"}, "ground_state": {"method": "r²SCAN", "program": "dft", "energy_above_hull_meV_per_atom": 6, "magnetic_order": "none"}, "notes_on_the_results": {"notes": ["The bands have a gap of 2.24 eV, against a gap of 2.24 eV without spin–orbit coupling.", "Within 0.3 eV of their bottom, the conduction bands have minima at Γ (one valley).", "The sums count the calculated bands' states within 1.2 eV of the band edges, with BoltzTraP2's limit on the Fermi function's argument (fd._FD_XMAX) set to 60. For the second set, our script finds the mean squared velocity at each energy in bins of 0.005 meV, on up to eight randomly shifted k-meshes.", "BoltzTraP2 interpolated the bands from 682 k-points that symmetry leaves distinct, and misses further points near the edges by about 1 meV. The crystal's lattice planes lie up to 8.4 Å apart, so each k-point near a band edge was put on a line of 16 across the zone, at right angles to those planes. As a check, the sums were repeated with lines of half as many, and with a Fourier series that is smoother from one line to the next, each time with other random shifts. That changes the given tables of Seebeck coefficients and conductivities by 1% or less, with a coefficient's size taken as at least 86 μV/K and at most 500. Any that it changes by over 5%, or doesn't give, is null, as is an axis's coefficient wherever its conductivity is. So is any mass or power factor that rests on one, or itself changes by over 10%, or whose best doping isn't settled.", "The values without an axis are for grains of all orientations side by side. It can conduct under 5% as well along c as it does at best, so the coefficient there is of little use."]}, "run_times": {"this_property": ["r²SCAN+SOC single point with band energies, 3 runs (15 atoms, 48 k-points): from 24 s (bands at 56 k-points) to 59 s (bands at 178 k-points) on 16 vCPUs (AMD EPYC), summing to 1.9 min.", "r²SCAN+SOC single point with band energies, 2 runs (15 atoms, 48 k-points, bands at 223 k-points): 3.1 to 3.8 min each on 16 vCPUs (Intel Xeon).", "BoltzTraP2, band interpolation and Boltzmann transport, 3 runs (15 atoms, 30 bands): from 31 s (682 irreducible k-points) to 33 s (455 irreducible k-points) on 4 vCPUs (Intel Xeon), summing to 96 s.", "BoltzTraP2, band interpolation and search for valleys (15 atoms, 30 bands, 242 irreducible k-points): 4 s on 4 vCPUs (AMD EPYC).", "Together these used 2.4 vCPU-hours."]}}